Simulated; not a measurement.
{"formula": "(NH4)2VO(P2O7)", "space_group": "P4bm", "property": "effective masses", "method": {"name": "r²SCAN+U+rVV10 without spin–orbit coupling or phonons, as the bare bands' conductivity masses, averaged over each edge's carriers at 300 K", "program": "The DFT code and BoltzTraP2 26.3.1"}, "notes": ["A carrier's mass is the harmonic mean over directions.", "The distance to the next band is the least at one k-point, among the states within 0.1 eV of the edge.", "The moments are held in their order, which a real crystal may have lost at 300 K. Another order, even of nearly the same energy, can halve or double a heavy mass.", "Values are capped at 50 mₑ. A heavier mass is only rough, and the interpolation's noise can make it far too light.", "These masses can depend strongly on the U, and with the same U two codes differed by a quarter in one of our tests. Real carriers in such a crystal may hop as small polarons, which are left out.", "The remaining notes are on the crystal's structure and ground state.", "r²SCAN+U+rVV10 can choose the wrong magnetic order, or give one to a crystal that really has none.", "A U can give moments to a compound with one d electron that really has none, as it does the metal SrVO₃, and VO₂, whose ions really pair."], "caution": "Some of these results are doubtful; see the notes after them.", "structure": {"cell": {"a": 8.354, "c": 5.569}, "sites": [["N", "4c", 0.1687, 0.6687, 0], ["H", "4c", 0.1841, 0.6841, 0.1796], ["H", "4c", 0.2457, 0.7457, -0.0909], ["H", "8d", 0.0524, 0.6911, 0.9506], ["V", "2a", 0, 0, 0.4861], ["P", "4c", 0.3714, 0.8714, 0.4971], ["O", "2a", 0, 0, 0.7709], ["O", "2b", 0.5, 0, 0.3991], ["O", "4c", 0.3715, 0.8715, 0.7668], ["O", "8d", 0.076, 0.214, 0.3834]], "relaxed_in": "r²SCAN+U+rVV10 (U = 1 eV on V)", "starting_structure": "a calculated one from the Materials Project"}, "values": {"electron_mass_mₑ": 28, "electron_masses_by_direction_mₑ": {"in the ab plane": 19, "along c": "over 50"}, "electron_density_of_states_mass_mₑ": 29, "effective_density_of_conduction_states_at_300_K_per_cm3": 3.9e+21, "conduction_bottom_at": "M", "distance_to_the_next_conduction_band_of_its_spin_eV": 0.0, "hole_mass_mₑ": 6.0, "hole_masses_by_direction_mₑ": {"in the ab plane": 4.0, "along c": "over 50"}, "hole_density_of_states_mass_mₑ": 8.2, "effective_density_of_valence_states_at_300_K_per_cm3": 5.9e+20, "valence_top_at": "M", "distance_to_the_next_valence_band_of_its_spin_eV": 1.68}, "ground_state": {"method": "r²SCAN+U+rVV10", "program": "dft", "energy_above_hull_meV_per_atom": 14, "magnetic_order": "antiferromagnetic"}, "notes_on_the_results": {"notes": ["Electrons, whose edge lies at M: 18.7 mₑ in the ab plane and 650 along c, with a harmonic mean of 27.7. Their density-of-states mass, with all bands and valleys, is 28.7 mₑ. Two bands of one spin meet at the edge.", "Holes, whose edge lies at M: 3.99 mₑ in the ab plane and 10000 along c, with a harmonic mean of 5.99. Their density-of-states mass, with all bands and valleys, is 8.25 mₑ. At the edge's own wavevector, the next band of its spin lies 1.94 eV lower. Among the states within 0.1 eV of the edge, that vertical distance falls to about 1.68 eV."], "on_the_method": {"known_error": "We have no test on magnets or on bands as narrow as its electrons' and holes', whose masses depend strongly on the functional and the U, and whose real carriers often hop as small polarons."}}, "run_times": {"this_property": ["r²SCAN+U+rVV10 single point with band energies, 5 runs (42 atoms, 175 k-points, spin-polarised): from 33 s (bands at 2 k-points) to 2.6 min (bands at 320 k-points) on 16 vCPUs (AMD EPYC), summing to 8.4 min.", "BoltzTraP2, band interpolation and Boltzmann transport (42 atoms, 6 bands, 154 irreducible k-points): 4 s on 4 vCPUs (Intel Xeon).", "Together these used 2.3 vCPU-hours."]}}